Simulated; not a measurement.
{"formula": "Pb2InAlS5", "space_group": "Cmc2_1", "property": "orbital make-up of the electronic states", "method": {"name": "r²SCAN, with Löwdin's projections of the states", "program": "our DFT code", "known_error": "In our tests on 61 crystals, our DFT code and VASP agreed within 0.05 eV on a centre and 1 point on a share nine times in ten, but another choice of orbitals often changes a share by 10 to 60% of itself, and typically moves a centre by 0.1 eV, or by 0.3 for an early metal's d and 0.7 for a metal's p."}, "notes": ["Our DFT code projects the states on free atoms' orbitals, made orthogonal by Löwdin's method, and our own script averages over energy, so counts and shares are approximate.", "A shell's centre is the mean energy of the middle 80% of its filled states, over all its element's atoms, and its marks are the means around their 10% and 90% points. Its count includes its share of the bonds, so a formally empty shell has one too.", "Energies are from the valence-band top, and states are counted down to −17 eV. A shell may have gaps between its marks, so its centre is a mean and needn't be a level. Weight in a distant band can pull a mark far out, and the centre too.", "The shares of the highest filled and the lowest empty state are means over any states that are degenerate with them. Those within 0.3 eV can differ, since a flatter band nearby can outweigh that state.", "The rest of the states lies in shells that aren't named, such as most elements' outer s, or in no orbital, as between the atoms.", "These states are calculated without spin–orbit coupling, which would split In 5p and Pb 6p.", "The remaining notes are on the crystal's structure and ground state.", "Without spin–orbit coupling, the gap in r²SCAN of a compound of Pb, Bi or Po can be far wider than the real one, as it is in PbTe and Bi₂Te₃.", "With spin–orbit coupling a gap in r²SCAN is usually too narrow, so it needn't be nearer the real one than the gap without."], "structure": {"cell": {"a": 3.829, "b": 17.523, "c": 12.609}, "sites": [["Pb", "4a", 0, 0.1248, 0], ["Pb", "4a", 0, 0.1234, 0.3482], ["In", "4a", 0, 0.2048, 0.6401], ["Al", "4a", 0, 0.4439, 0.2368], ["S", "4a", 0, 0.0426, 0.6365], ["S", "4a", 0, 0.29, 0.9991], ["S", "4a", 0, 0.3181, 0.282], ["S", "4a", 0, 0.3516, 0.6579], ["S", "4a", 0, 0.4918, 0.888]], "relaxed_in": "r²SCAN", "starting_structure": "a calculated one from the Alexandria database"}, "values": {"filled_shells": {"Pb 6s": {"electrons_per_atom": 1.9, "centre_eV": -6.89, "lower_mark_eV": -9.0, "upper_mark_eV": -1.4}, "Pb 6p": {"electrons_per_atom": 1.4, "centre_eV": null, "lower_mark_eV": null, "upper_mark_eV": -1.2}, "In 5s": {"electrons_per_atom": 0.9, "centre_eV": -6.05, "lower_mark_eV": -12.9, "upper_mark_eV": -3.8}, "In 5p": {"electrons_per_atom": 1.5, "centre_eV": null, "lower_mark_eV": null, "upper_mark_eV": -1.8}, "Al 3p": {"electrons_per_atom": 1.6, "centre_eV": null, "lower_mark_eV": null, "upper_mark_eV": -2.1}, "S 3p": {"electrons_per_atom": 4.7, "centre_eV": -2.34, "lower_mark_eV": -5.1, "upper_mark_eV": -0.8}}, "shares_within_0.3_eV_of_the_valence_band_top_percent": {"S 3p": 75, "Pb 6s": 17, "Pb 6p": 4, "Al 3p": 1, "In 5p": 1, "the rest": 2}, "shares_within_0.3_eV_of_the_conduction_band_bottom_percent": {"Pb 6p": 46, "In 5s": 23, "S 3p": 18, "Al 3p": 2, "In 5p": 2, "the rest": 10}, "shares_of_the_highest_filled_state_percent": {"S 3p": 71, "Pb 6s": 20, "Pb 6p": 3, "Al 3p": 1, "the rest": 3}, "shares_of_the_lowest_empty_state_percent": {"Pb 6p": 45, "S 3p": 18, "In 5s": 16, "In 5p": 4, "Al 3p": 1, "the rest": 15}}, "ground_state": {"method": "r²SCAN", "program": "our DFT code", "energy_above_hull_meV_per_atom": 7, "magnetic_order": "none"}, "notes_on_the_results": {"notes": ["Part of Pb 6p lies far down, among the s bands, which pull its lower mark down to −12.2 eV, and can pull its centre too, which comes out at −3.79 eV, so neither is given as a value.", "Part of In 5p lies far down, among the s bands, which pull its lower mark down to −12.9 eV, and can pull its centre too, which comes out at −6.31 eV, so neither is given as a value.", "Part of Al 3p lies far down, among the s bands, which pull its lower mark down to −12.8 eV, and can pull its centre too, which comes out at −6.81 eV, so neither is given as a value."]}, "run_times": {"this_property": ["Our DFT code, r²SCAN single point with density of states (18 atoms, 147 k-points, 1,125-point k-mesh for the density of states): 72 s on 16 vCPUs (AMD EPYC)."]}}